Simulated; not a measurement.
{"formula": "Sr2Pd6AlAs", "space_group": "R-3m", "property": "plasma frequency and Fermi velocity", "method": {"name": "r²SCAN", "program": "The DFT code and BoltzTraP2 26.3.1", "known_error": "In our tests on 28 metals, its plasma frequencies missed the measured ones by 13% in the median and were mostly too high, most of all in the magnets Fe and FeSn, at 1.7 and 2.6 times the measured."}, "notes": ["BoltzTraP2 interpolated the bands from 781 irreducible k-points. The sums over the Fermi surface are at 300 K, without spin–orbit coupling. The plasma frequency is Drude's, unscreened. All electrons are taken to have one mean free path λ, which isn't calculated. Correlations that make electrons heavier are left out."], "caution": "Some of these results are doubtful; see the notes after them.", "values": {"plasma_frequency_eV": 0.82, "rms_fermi_velocity_1e5_m_per_s": 2.48, "resistivity_times_mean_free_path_1e-16_ohm_m2": 233, "lowest_plasma_frequency_eV": 0.61, "highest_plasma_frequency_eV": 0.9, "resistivity_times_mean_free_path_along_best_axis_1e-16_ohm_m2": 196, "resistivity_times_mean_free_path_along_worst_axis_1e-16_ohm_m2": 381}, "structure": {"cell": {"a": 6.633, "c": 16.619}, "sites": [["Sr", "6c", 0, 0, 0.2824], ["Pd", "18h", 0.1365, 0.8635, 0.1141], ["Al", "3a", 0, 0, 0], ["As", "3b", 0, 0, 0.5]], "relaxed_in": "r²SCAN", "starting_structure": "a calculated one from the Alexandria database"}, "ground_state": {"method": "r²SCAN", "program": "dft", "energy_above_hull_meV_per_atom": 103, "magnetic_order": "none"}, "notes_on_the_results": {"notes": ["The plasma frequency is 0.90 eV in the ab plane and 0.61 along c, with a root mean square of 0.82. On their own k-mesh, these sums have 0.088 states per eV and atom at the Fermi level.", "The resistivity times λ is 196 × 10⁻¹⁶ Ω m² in the ab plane and 381 along c, with a harmonic mean of 233.", "In this method it has few carriers, whose number rests on a slight overlap of the bands, so these figures are only rough.", "The remaining notes are on the crystal's structure and ground state.", "The ground state's bands, in r²SCAN, touch or overlap only slightly, and that functional can close a real gap."]}, "run_times": {"this_property": ["r²SCAN single point with band energies (10 atoms, 6×6×6 k-mesh, bands at 44 k-points): 16 s on 4 vCPUs (AMD EPYC).", "r²SCAN single point with band energies, 6 runs (10 atoms, 6×6×6 k-mesh): from 9 s (bands at 288 k-points) to 20 s (bands at 781 k-points) on 16 vCPUs, summing to 85 s.", "BoltzTraP2, band interpolation and Boltzmann transport, 4 runs (10 atoms, 4 bands): from 3 s (44 irreducible k-points) to 5 s (781 irreducible k-points) on 4 vCPUs (AMD EPYC), summing to 16 s.", "Together these used 25 vCPU-minutes."]}}